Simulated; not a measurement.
{"formula": "Ba4NTe", "space_group": "C2/c", "property": "band gap", "method": {"name": "HSE06, without phonons or spin–orbit coupling", "program": "dft", "known_error": "In our tests HSE06 left no gap in two magnets that are measured to have one of about 1 eV or more."}, "notes": ["The calculation keeps the crystal's symmetry, so it could miss a gap that needs orbitals or charges to order, or atoms to pair.", "The remaining notes are on the crystal's structure and ground state.", "r²SCAN+rVV10 can give a metal moments that are too large, or that the real one lacks, and can choose the wrong order."], "caution": "Some of these results are doubtful; see the notes after them.", "values": {"band_gap_eV": 0.0}, "structure": {"cell": {"a": 8.749, "b": 16.354, "c": 8.667, "beta": 117.77}, "sites": [["Ba", "8f", 0.1759, 0.2146, 0.1746], ["Ba", "8f", 0.2178, 0.044, 0.5113], ["N", "4e", 0, 0.1167, 0.25], ["Te", "4e", 0, 0.8725, 0.25]], "relaxed_in": "r²SCAN+rVV10", "starting_structure": "a calculated one from the Alexandria database"}, "ground_state": {"method": "r²SCAN+rVV10", "program": "dft", "energy_above_hull_meV_per_atom": 55, "band_gap_eV": 0.0, "band_gap_with_spin_orbit_eV": 0.0, "magnetic_order": "ferromagnetic", "kind_of_order_is_decided_in_this_method": false}, "notes_on_the_results": {"notes": ["The valence and conduction bands overlap, by at least 0.61 eV.", "Neither spin has a gap at the Fermi level in HSE06.", "HSE06's run for the gap ends with other moments than the ground state's: the net moment per formula unit goes from 0.98 to 0.46 μB.", "The remaining notes are on the crystal's structure and ground state.", "The magnetic order is undecided, since a rougher run with opposed spins, which are slight within the atomic spheres, ended near or below parallel spins and wasn't followed up.", "The ground state's bands, in r²SCAN+rVV10, touch or overlap only slightly, and that functional can close a real gap."]}, "run_times": {"this_property": ["HSE06 single point with band energies (12 atoms, 3×3×3 k-mesh, bands at 13 k-points, spin-polarised): 74 s on 32 vCPUs (AMD EPYC)."]}}